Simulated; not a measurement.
{"formula": "Cs3Ag3As2", "space_group": "R-3m", "property": "Bader charges", "method": {"name": "r²SCAN+rVV10, with Bader's analysis of the density", "program": "our DFT code", "known_error": "In our tests on over 100 crystals, our DFT code's and VASP's mean charges of an element differed by 0.01 e in the median, and by about 0.3 e at most, in perchlorates, where our DFT code's match a calculation with all the electrons."}, "notes": ["Sites are numbered by element in the order of the structure's list, and are given only where an element's atoms differ by 0.05 e or more.", "A Bader charge is not an oxidation state: in a salt it's usually smaller, and in an alloy it also counts how the atoms share the space.", "Our own script averages the atoms' charges, and gives any maximum of the density on a bond between two like atoms of a non-metal or metalloid to those atoms.", "The remaining notes are on the crystal's structure and ground state.", "The gap in r²SCAN+rVV10 is typically 20 to 30% too narrow, by our tests."], "structure": {"cell": {"a": 6.367, "c": 21.972}, "sites": [["Cs", "3a", 0, 0, 0], ["Cs", "6c", 0, 0, 0.4094], ["Ag", "9d", 0.5, 0, 0.5], ["As", "6c", 0, 0, 0.2463]], "relaxed_in": "r²SCAN+rVV10", "starting_structure": "a calculated one, made by putting other elements into a structure from the Materials Project or the Crystallography Open Database and relaxing it with the learned potential PET-OMat"}, "values": {"mean_charges_e": {"Cs": 0.72, "Ag": -0.13, "As": -0.89}, "charges_of_unlike_sites_e": {"Cs1": 0.75, "Cs2": 0.7}, "mean_basin_volumes_Å3": {"Cs": 36.8, "Ag": 26.1, "As": 34.2}}, "ground_state": {"method": "r²SCAN+rVV10", "program": "our DFT code", "energy_above_hull_meV_per_atom": 0, "magnetic_order": "none"}, "run_times": {"this_property": ["Our DFT code, r²SCAN+rVV10 single point with Bader charges (8 atoms, 196 k-points): 28 s on 4 vCPUs (Intel Xeon)."]}}